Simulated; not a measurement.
{"formula": "KUSbO6", "space_group": "Ima2", "property": "relaxed structure and formation energy", "method": {"name": "r²SCAN", "program": "dft", "known_error": "On compounds of Pa to Cm in our tests, with or without rVV10, it missed over 50 measured formation enthalpies by 0.07 to 0.08 eV per atom and 147 volumes by 2.2% on average. Its competing phases and elements may have used any of our builds. Put on one zero, their energies agreed within 0.13 meV per atom in nine of ten, but about one magnetic run in fifty ended in another state."}, "notes": ["A learned potential took the relaxation's first steps, and DFT finished it. No distortion of lower symmetry was looked for, except any that an order of spins or orbitals brings, so the crystal may be unstable against one.", "The values with spin–orbit coupling rest on a further run, with no atom moved. All the others leave it out. With Pa to Cm we haven't tested the coupling's effect on the formation energy against measurement, and it can differ much between functionals and between programs.", "The hull is built from a list of measured and predicted phases of these elements, in the same method. Most of those were relaxed by a learned potential and then loosely by DFT, which in a few left the potential's cell as it was.", "In our tests the cohesive energies of Th to Cm missed by up to 1 eV per atom.", "A label such as O1 counts that element's sites, in the structure's order.", "The formation energy is relative to bcc K, α-U, rhombohedral Sb and O₂ molecules.", "Our list of phases has no other structure of this formula, so none was compared.", "Uranium has no stable isotope, so this crystal is radioactive.", "Where empty 5f levels set the gap, that in r²SCAN can be far narrower than a hybrid functional's, and we haven't tested it against measurement.", "With spin–orbit coupling a gap in r²SCAN is usually too narrow, so it needn't be nearer the real one than the gap without."], "values": {"formation_energy_eV_per_atom": -2.444, "energy_above_hull_meV_per_atom": 12, "cohesive_energy_eV_per_atom": 5.32, "band_gap_eV": 2.05, "gap_is_direct": false, "least_direct_gap_eV": 2.06, "density_g_per_cm3": 5.24, "volume_Å3_per_atom": 17.43, "magnetic_order": "none", "formation_energy_with_spin_orbit_eV_per_atom": -2.469, "band_gap_with_spin_orbit_eV": 1.74, "least_direct_gap_with_spin_orbit_eV": 1.76, "dimensions_of_bonding": 3, "is_polar": true, "nearest_neighbours_Å": {"Sb–O": 1.98, "U–O": 2.06, "K–O": 2.74}, "neighbours": {"K": "6 O at 2.74 to 3.08 Å", "U": "6 O (4 at 2.06 and 2 at 2.10 Å) [UO₆ octahedron, angles 86 to 94°]", "Sb": "6 O (4 at 1.98 and 2 at 1.99 Å) [SbO₆ octahedron, angles 86 to 95°]", "O1": "2 Sb at 1.98 Å (138° apart) and 2 K at 2.84 and 3.08 Å", "O2": "2 U at 2.10 Å (142° apart)", "O3 and O4": "1 Sb at 1.98 to 1.99 Å, 1 U at 2.06 Å and 1 K at 2.74 to 2.96 Å"}, "shortest_distances_of_other_pairs_Å": {"Sb–Sb": 3.69, "U–Sb": 3.81, "K–U": 3.84, "K–Sb": 3.94, "U–U": 3.97}, "lowest_mixture_of_other_formulas": [{"formula": "K2U2O7", "space_group": "P2_1", "share_of_atoms": 0.489, "formation_energy_eV_per_atom": -3.075, "structure_is_from": "the Materials Project"}, {"formula": "KSb5O13", "space_group": "P2_1/m", "share_of_atoms": 0.422, "formation_energy_eV_per_atom": -1.573, "structure_is_from": "the Materials Project"}, {"formula": "UO3", "space_group": "I4/mmm", "share_of_atoms": 0.089, "formation_energy_eV_per_atom": -3.24, "structure_is_from": "our own calculations"}], "energy_above_that_mixture_meV_per_atom": 12}, "structure": {"cell": {"a": 7.385, "b": 10.704, "c": 7.938}, "sites": [["K", "4b", 0.25, 0.1929, 0], ["U", "4b", 0.25, 0.7482, 0.1077], ["Sb", "4a", 0, 0, 0.3553], ["O", "4b", 0.25, 0.0661, 0.3489], ["O", "4b", 0.25, 0.6855, 0.358], ["O", "8c", 0.051, 0.6262, 0.0317], ["O", "8c", 0.0541, 0.6245, 0.676]], "relaxed_in": "r²SCAN", "before_relaxation": {"source": "a guess, made by putting other elements into another crystal's structure, and relaxing or resizing it with learned potentials", "space_group": "Ima2", "cell": {"a": 7.381, "b": 10.719, "c": 7.921}, "sites": [["K", "4b", 0.25, 0.1953, 0], ["U", "4b", 0.25, 0.7481, 0.1083], ["Sb", "4a", 0, 0, 0.3556], ["O", "4b", 0.25, 0.0656, 0.3488], ["O", "4b", 0.25, 0.6846, 0.3586], ["O", "8c", 0.051, 0.6261, 0.0322], ["O", "8c", 0.0546, 0.6247, 0.6768]]}}, "notes_on_the_results": {"notes": ["Through its 6 O, U shares corners with 2 U (U–O–U 142°) and 4 Sb. Through its 6 O, Sb shares corners with 4 U and 2 Sb (Sb–O–Sb 138°). That count leaves out K.", "The relaxed crystal is itself among the listed phases, one built by analogy with a form of KWSbO₆.", "No moments survive from a start with parallel spins.", "The band gap is indirect, from the zone-boundary point k = (0, 1, 0) to Γ. The least direct gap lies at the zone-boundary point k = (0, 1, 0). Here k is in the reciprocal axes of the conventional cell."]}, "run_times": {"relaxation_and_ground_state": ["The learned potential PET-OMat, first guess at the structure, which DFT may not use (18 atoms): 12 s on 4 vCPUs (AMD EPYC).", "r²SCAN single point, 3 runs (18 atoms): from 16 s (3×3×3 k-mesh) to 42 s (3×3×3 k-mesh, spin-polarised) on 4 vCPUs (Intel Xeon), summing to 99 s.", "r²SCAN relaxation (18 atoms, 3×3×3 k-mesh, 7 steps): 2.4 min on 4 vCPUs (Intel Xeon).", "r²SCAN single point with band energies (18 atoms, 3×3×3 k-mesh, bands at 55 k-points): 12 s on 16 vCPUs (Intel Xeon).", "r²SCAN single point with band energies (18 atoms, 3×3×3 k-mesh, bands at 23 k-points): 29 s on 4 vCPUs (Intel Xeon).", "r²SCAN+SOC single point with band energies, 2 runs (18 atoms, 3×3×3 k-mesh): 22 s (bands at 10 k-points) and 32 s (with a search for the band edges over many further k-points) on 16 vCPUs (Intel Xeon).", "Together these used 36 vCPU-minutes."]}}